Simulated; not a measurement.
{"fragment": "OCCHCO", "formula": "C3HO2", "face": "Rh(100)", "about": "Part of a network of reactions for the thermal atomic layer deposition of Rh on itself. The slab was cut from the crystal at rev-vdW-DF2's lattice (a = 3.811 Å), and is 7.6 Å thick, with its lowest 60% of atoms held. In rev-vdW-DF2 its surface energy is 14% above that of the lowest face that was tried, (111). In rev-vdW-DF2's tests of this slab with Cl, CO and an adatom, a finer k-mesh than the energies' moved an energy of adsorption by up to 0.01 eV (0.6%), a wider cell (where the site was the same) by 0.007 eV (0.4%), and more held layers by 0.02 eV (1.1%), where the percentages are of those energies' mean size.", "method": "Plane-wave PAW DFT. rev-vdW-DF2 made the structures and vibrations, from starts that learned potentials proposed, and r²SCAN+rVV10, optB88-vdW and RPBE are single points on those structures. optB88-vdW is close kin to rev-vdW-DF2, so their agreement shows little, and RPBE has no dispersion, so it binds large fragments too weakly. A star marks what is adsorbed. Each fragment is alone in its cell on a clean face, where a film that grows is crowded and rough. Energies are electronic, with no zero-point energy unless they say so. The slab is Rh80, with its lowest 48 atoms held, in a cell of 1.16 nm² by 25 Å, with a dipole correction. Its k-mesh is 2×2 shifted for structures and 3×3 for energies, which are extrapolated from a Gaussian smearing of 0.2 eV. Each energy had a search for lower electronic states. rev-vdW-DF2's also tested for a magnet, and the other methods have spin only where it found one. Free molecules and solids were relaxed in rev-vdW-DF2 too, in cells and meshes of their own, and each method has one cutoff for them and the slab. Atoms count as bonded within 1.22 times the sum of their covalent radii plus 0.1 Å, and hollows of different stacking aren't told apart. Wavenumbers are with the slab held still, so by the reduced mass the stretch of a bond to one of its atoms is too low, by up to about half where that atom is much the lighter.", "search": "The learned potential PET-MAD relaxed 112 starts, which were made by docking it at random sites. It then tried 96 changes to the lowest. Another learned potential relaxed 144 more starts. DFT relaxed 5 of the proposed structures.", "known_errors": ["Against 9 binding energies of H, O and small molecules on Ru, Rh and Ir, derived from measurements, the mean absolute error was 0.33 eV (29% of the mean size) in rev-vdW-DF2, 0.49 (43%) in r²SCAN+rVV10, 0.33 (29%) in optB88-vdW and 0.29 (25%) in RPBE. In rev-vdW-DF2, all of them were too strong. RPBE's error is mostly that of NH₃ and two alkanes, which it binds too weakly or not at all. In rev-vdW-DF2, 7 differences between them of over 0.2 eV (0.61 on average) were 25% off, and 100% had the right sign. So rev-vdW-DF2 missed our pass mark (0.2 eV and 25%, with differences under 50% off and 85% right in sign). Trends between faces are barely tested. No measured case had a halogen, a precursor or a large ligand, or was on Mo or a compound.", "A random 75 early fragments were searched again, about three times as hard and from another seed. In rev-vdW-DF2 that found a state over 0.1 eV lower (3% of a mean formation energy) in 6 of them, by at most 0.8 eV. The larger ones among them had had about 50 to 65 starts on PET-MAD, where later ones have 112."], "formation_energy_eV": {"reaction": "2 H2O(g) + 3 CH4(g) → OCCHCO* + 7.5 H2(g)", "rev-vdW-DF2": 3.75, "r²SCAN+rVV10": 4.08, "optB88-vdW": 3.68, "RPBE": 5.27, "range": "1.59 eV, 38% of their mean size (0.40 eV without RPBE)", "signs": "agree"}, "in_rev-vdW-DF2": {"bonded": "C to 1 Rh (×2); C to 2 Rh; O to 2 Rh", "bonds_to_the_slab_Å": {"C2–Rh(s)": [2.04], "C3–Rh(s)": [2.17], "C5–Rh(s)": [1.98, 2.12], "O6–Rh(s)": [2.17, 2.26]}, "own_bonds_Å": {"O1–C2": 1.21, "C2–C3": 1.48, "C3–H4": 1.1, "C3–C5": 1.44, "C5–O6": 1.34}, "bader_charge_e": -0.72, "bader_charges_e": {"O1": -1.03, "C2": 0.83, "C3": -0.08, "H4": 0.09, "C5": 0.45, "O6": -0.98}, "work_function_eV": {"clean": 5.37, "with_it": 5.5}, "d_band_centre_of_the_bonded_atoms_when_clean_eV": -1.69, "largest_move_of_a_slab_atom_Å": 0.19, "wavenumbers_cm-1": "45 162 176 213 271 343 383 456 480 515 597 802 976 1045 1145 1280 1643 3018", "poses_and_their_eV_above_it_on_the_structures_mesh": [["C to 2 Rh (×2); C to 1 Rh; O to 2 Rh", 0.0], ["C to 1 Rh (×2); C to 2 Rh; O to 2 Rh", 0.0], ["O to 2 Rh; C to 2 Rh (×2); C to 1 Rh; O to 1 Rh", 0.0], ["O to 1 Rh; C to 2 Rh (×2); C to 1 Rh; O to 2 Rh", 0.0], ["O to 2 Rh (×2); C to 2 Rh (×2); C to 1 Rh", 0.05]], "structure_Å": "O1 0.00 0.00 2.83; C2 0.20 0.82 1.95; C3 0.25 2.29 2.10; H4 -0.34 2.69 2.93; C5 1.14 3.16 1.38; O6 1.14 4.48 1.61; Rh(s) -0.21 -0.03 0.14; Rh(s) -0.41 2.60 0.05; Rh(s) 2.45 2.57 0.03; Rh(s) 2.45 5.26 0.07; Rh(s) -0.30 5.28 0.06"}, "run_times": ["a search for a fragment's poses with the learned potential PET-MAD (86 atoms): 1,666 s on 16 vCPUs (Intel Xeon).", "relaxations with a learned potential, and not DFT (86 atoms): 30 s on one shared H100.", "rev-vdW-DF2 relaxation of a slab, 6 runs (80 to 86 atoms): 67 to 220 s each on 16 vCPUs (AMD EPYC, Intel Xeon).", "rev-vdW-DF2 single point on a slab, with a search for lower electronic states, 4 runs (80 to 86 atoms): 36 to 630 s each on 16 vCPUs (AMD EPYC).", "r²SCAN+rVV10 single point on a slab, with a search for lower electronic states, 2 runs (80 to 86 atoms): 157 to 253 s each on 16 vCPUs (AMD EPYC).", "optB88-vdW single point on a slab, with a search for lower electronic states, 2 runs (80 to 86 atoms): 70 to 129 s each on 16 vCPUs (AMD EPYC, Intel Xeon).", "RPBE single point on a slab, with a search for lower electronic states, 2 runs (80 to 86 atoms): 70 to 153 s each on 16 vCPUs (AMD EPYC, Intel Xeon).", "rev-vdW-DF2 force constants of an adsorbate by finite differences in the DFT code (86 atoms): 790 s on 16 vCPUs (AMD EPYC)."]}